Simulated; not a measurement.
{"formula": "Mg2CdSe3", "space_group": "Cc", "property": "Bader charges", "method": {"name": "r²SCAN+rVV10, with Bader's analysis of the density", "program": "our DFT code", "known_error": "In our tests on over 100 crystals, our DFT code's and VASP's mean charges of an element differed by 0.01 e in the median, and by about 0.3 e at most, in perchlorates, where our DFT code's match a calculation with all the electrons."}, "notes": ["Sites are numbered by element in the order of the structure's list, and are given only where an element's atoms differ by 0.05 e or more.", "A Bader charge is not an oxidation state: in a salt it's usually smaller, and in an alloy it also counts how the atoms share the space.", "Our own script averages the atoms' charges, and gives any maximum of the density on a bond between two like atoms of a non-metal or metalloid to those atoms.", "The remaining notes are on the crystal's structure and ground state.", "The gap in r²SCAN+rVV10 is typically 20 to 30% too narrow, by our tests."], "values": {"mean_charges_e": {"Mg": 1.65, "Cd": 0.81, "Se": -1.37}, "charges_of_unlike_sites_e": {"Se1": -1.23, "Se2": -1.44, "Se3": -1.44}, "mean_basin_volumes_Å3": {"Mg": 6.8, "Cd": 22.0, "Se": 41.7}}, "structure": {"cell": {"a": 7.326, "b": 12.69, "c": 7.331, "beta": 109.49}, "sites": [["Mg", "4a", 0, 0.0829, 0], ["Mg", "4a", 0.002, 0.2487, 0.5], ["Cd", "4a", 0.0019, 0.4151, 0.001], ["Se", "4a", 0.3708, 0.0875, 0.1184], ["Se", "4a", 0.3732, 0.2551, 0.6288], ["Se", "4a", 0.3851, 0.4168, 0.1291]], "relaxed_in": "r²SCAN+rVV10", "starting_structure": "a calculated one from the Alexandria database"}, "ground_state": {"method": "r²SCAN+rVV10", "program": "our DFT code", "energy_above_hull_meV_per_atom": 17, "magnetic_order": "none"}, "run_times": {"this_property": ["Our DFT code, r²SCAN+rVV10 single point with Bader charges (12 atoms, 5×5×5 k-mesh): 11 s on 16 vCPUs (AMD EPYC)."]}}